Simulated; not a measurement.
{"formula": "Cr2AlC", "space_group": "P6_3/mmc", "property": "relaxed structure and ground state", "method": {"name": "PBEsol", "program": "dft", "in_general": "The crystal is relaxed with density functional theory in a plane-wave PAW code, using PBEsol, a GGA functional, with spin. DFT starts from a learned potential's guess (PET-MAD or PET-OMat) where that lies near the starting structure, and from the starting structure too where the guess goes far. A few collinear magnetic orders are tried wherever a moment survives, and the relaxation keeps the starting symmetry unless such an order lowers it. All this is at 0 K, for perfectly ordered crystals, without zero-point energy, spin–orbit coupling, a Hubbard U or long-range dispersion forces."}, "notes": ["This is the lowest state found from 15 collinear starts."], "values": {"volume_Å3_per_atom": 10.78, "density_g_per_cm3": 5.51, "formation_energy_eV_per_atom": -0.229, "band_gap_eV": 0.0, "magnetic_order": "none"}, "structure": {"cell": {"a": 2.812, "c": 12.598}, "sites": [["Cr", "4f", "1/3", "2/3", 0.5844], ["Al", "2c", "1/3", "2/3", 0.25], ["C", "2a", 0, 0, 0]], "relaxed_in": "PBEsol", "starting_structure": "a calculated one from the Materials Project", "before_relaxation": {"space_group": "P6_3/mmc", "cell": {"a": 2.825, "c": 12.601}, "sites": [["Cr", "4f", "1/3", "2/3", 0.5851], ["Al", "2c", "1/3", "2/3", 0.25], ["C", "2a", 0, 0, 0]]}}, "notes_on_the_results": {"notes": ["Relaxed Cr₂AlC: space group P6_3/mmc, 8 atoms in the primitive cell, 10.78 Å³ per atom, 5.51 g/cm³", "Neighbours: Cr has 3 C at 1.94 Å, 3 Al at 2.64 Å and 9 Cr (3 at 2.68 and 6 at 2.81 Å). Al has 6 Cr at 2.64 Å and 6 Al at 2.81 Å [anticuboctahedron]. C has 6 Cr at 1.94 Å [CCr₆ octahedron].", "Formation energy: −0.229 eV per atom, from bcc Cr (space group Im-3m), fcc Al (space group Fm-3m) and graphite (space group P6_3/mmc).", "Magnetism: no moments.", "Band gap (PBEsol): none, so it is a metal. The density of states at the Fermi level, averaged over about 0.1 eV, is 0.73 per eV per atom."]}, "run_times": {"this_calculation": ["PBEsol single point, 21 runs: from 6 s (8 atoms, 441 k-points, light settings) to 30 s (16 atoms, 294 k-points, spin-polarised, light settings) on 4 vCPUs, summing to 5.1 min.", "PBEsol single point, 4 runs (16 atoms, spin-polarised): from 14 s (600 k-points) to 42 s (528 k-points) on 16 vCPUs, summing to 1.7 min.", "PBEsol relaxation, 3 runs (8 atoms, 507 k-points): from 14 s (6 steps) to 38 s (spin-polarised, 8 steps) on 4 vCPUs (Intel Xeon), summing to 74 s.", "PBEsol relaxation, 2 runs (16 atoms, 180 k-points, spin-polarised, 8 steps): 18 to 22 s each on 16 vCPUs (AMD EPYC).", "PBEsol single point with band energies (8 atoms, 784 k-points, bands at 244 k-points): 22 s on 4 vCPUs (Intel Xeon).", "Together these used 64 vCPU-minutes."]}}